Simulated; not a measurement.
{"formula": "Co7Ni9", "space_group": "Pm-3m", "property": "Bader charges", "method": {"name": "r²SCAN, with Bader's analysis of the density", "program": "our DFT code", "known_error": "In our tests on over 100 crystals, our DFT code's and VASP's mean charges of an element differed by 0.01 e in the median, and by about 0.3 e at most, in perchlorates, where our DFT code's match a calculation with all the electrons."}, "notes": ["A Bader charge is not an oxidation state: in a salt it's usually smaller, and in an alloy it also counts how the atoms share the space.", "Our own script averages the atoms' charges, and gives any maximum of the density on a bond between two like atoms of a non-metal or metalloid to those atoms.", "Electrons between the atoms, as in an electride, count as an atom's unless the density has a maximum there.", "The remaining notes are on the crystal's structure and ground state.", "r²SCAN puts the magnetic metals Cr, Fe and Co too low in energy beside many of their compounds, so one that has been made can seem unstable, most of all where that element is among its competing phases.", "r²SCAN can give a metal moments that are too large, or that the real one lacks, and can choose the wrong order."], "structure": {"cell": {"a": 5.596}, "sites": [["Co", "1a", 0, 0, 0], ["Co", "3c", 0, 0.5, 0.5], ["Co", "3d", 0.5, 0, 0], ["Ni", "1b", 0.5, 0.5, 0.5], ["Ni", "8g", 0.2489, 0.2489, 0.2489]], "relaxed_in": "r²SCAN", "starting_structure": "a guess, made by putting other elements into another crystal's structure, and relaxing or resizing it with learned potentials"}, "values": {"mean_charges_e": {"Co": 0.17, "Ni": -0.14}, "mean_basin_volumes_Å3": {"Co": 10.7, "Ni": 11.1}}, "ground_state": {"method": "r²SCAN", "program": "our DFT code", "energy_above_hull_meV_per_atom": 141, "magnetic_order": "ferromagnetic"}, "run_times": {"this_property": ["Our DFT code, r²SCAN single point with Bader charges (16 atoms, 500 k-points, spin-polarised): 36 s on 16 vCPUs (Intel Xeon)."]}}